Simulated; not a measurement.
{"formula": "Ca2Ag2Sn3", "space_group": "Cmcm", "property": "Bader charges", "method": {"name": "r²SCAN, with Bader's analysis of the density", "program": "our DFT code", "known_error": "In our tests on over 100 crystals, our DFT code's and VASP's mean charges of an element differed by 0.01 e in the median, and by about 0.3 e at most, in perchlorates, where our DFT code's match a calculation with all the electrons."}, "notes": ["Sites are numbered by element in the order of the structure's list, and are given only where an element's atoms differ by 0.05 e or more.", "A Bader charge is not an oxidation state: in a salt it's usually smaller, and in an alloy it also counts how the atoms share the space.", "Our own script averages the atoms' charges, and gives any maximum of the density on a bond between two like atoms of a non-metal or metalloid to those atoms.", "Electrons between the atoms, as in an electride, count as an atom's unless the density has a maximum there.", "The values leave out spin–orbit coupling.", "The remaining notes are on the crystal's structure and ground state.", "r²SCAN puts grey tin, the reference for Sn, about 0.1 eV per atom too far below white tin, the metal (against the real difference in Mehl et al., arXiv:2010.07168). So a metal's formation energy can be about 0.1 eV too high for each Sn atom, as our fit to measured intermetallics also finds, with a wide scatter. That changes its energy above the hull only where elemental Sn is a competing phase."], "values": {"mean_charges_e": {"Ca": 1.4, "Ag": -0.44, "Sn": -0.64}, "charges_of_unlike_sites_e": {"Sn1": -0.27, "Sn2": -0.83}, "mean_basin_volumes_Å3": {"Ca": 15.6, "Ag": 23.4, "Sn": 33.8}}, "structure": {"cell": {"a": 4.683, "b": 20.311, "c": 7.537}, "sites": [["Ca", "4c", 0, 0.0522, 0.25], ["Ca", "4c", 0, 0.8404, 0.25], ["Ag", "8f", 0, 0.3054, 0.5553], ["Sn", "4c", 0, 0.2225, 0.25], ["Sn", "8f", 0, 0.4347, 0.0625]], "relaxed_in": "r²SCAN", "starting_structure": "a calculated one from the Alexandria database"}, "ground_state": {"method": "r²SCAN", "program": "our DFT code", "energy_above_hull_meV_per_atom": 30, "magnetic_order": "none"}, "run_times": {"this_property": ["Our DFT code, r²SCAN single point with Bader charges (14 atoms, 288 k-points): 18 s on 16 vCPUs (AMD EPYC)."]}}